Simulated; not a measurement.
{"formula": "Ti6GaSb", "space_group": "Pm-3", "property": "orbital make-up of the electronic states", "method": {"name": "r²SCAN, with Löwdin's projections of the states", "program": "our DFT code", "known_error": "In our tests on 61 crystals, our DFT code and VASP agreed within 0.05 eV on a centre and 1 point on a share nine times in ten, but another choice of orbitals often changes a share by 10 to 60% of itself, and typically moves a centre by 0.1 eV, or by 0.3 for an early metal's d and 0.7 for a metal's p."}, "notes": ["Our DFT code projects the states on free atoms' orbitals, made orthogonal by Löwdin's method, and our own script averages over energy, so counts and shares are approximate.", "A shell's centre is the mean energy of the middle 80% of its filled states, over all its element's atoms, and its marks are the means around their 10% and 90% points. Its count includes its share of the bonds, so a formally empty shell has one too.", "Energies are from the Fermi level, and states are counted down to −17 eV. A shell may have gaps between its marks, so its centre is a mean and needn't be a level. Weight in a distant band can pull a mark far out, and the centre too.", "Densities of states are of both spins, and are converged to about 5%, except beside narrow peaks and in dips. Those at the Fermi level are averaged over about 0.1 eV, so beside a steep edge they take in its tail.", "The rest of the states lies in shells that aren't named, such as most elements' outer s, or in no orbital, as between the atoms. Most metals' empty p shells aren't projected on, so their neighbours' counts and shares take in part of that weight.", "These states are calculated without spin–orbit coupling, which would split Sb 5p.", "The remaining notes are on the crystal's structure and ground state.", "r²SCAN can give a metal moments that are too large, or that the real one lacks, and can choose the wrong order."], "caution": "The crystal's structure or ground state is in some doubt; see the notes after the results.", "values": {"filled_shells": {"Ti 3d": {"electrons_per_atom": 3.0, "centre_eV": -1.28, "lower_mark_eV": -3.6, "upper_mark_eV": -0.2}, "Ga 4s": {"electrons_per_atom": 1.2, "centre_eV": -6.93, "lower_mark_eV": -7.4, "upper_mark_eV": -4.6}, "Ga 4p": {"electrons_per_atom": 2.9, "centre_eV": -2.36, "lower_mark_eV": -4.4, "upper_mark_eV": -1.0}, "Sb 5s": {"electrons_per_atom": 1.5, "centre_eV": -10.76, "lower_mark_eV": -11.0, "upper_mark_eV": -8.2}, "Sb 5p": {"electrons_per_atom": 3.8, "centre_eV": -4.16, "lower_mark_eV": -5.1, "upper_mark_eV": -1.9}}, "states_at_the_fermi_level_per_eV_per_atom": 0.97, "mean_states_per_eV_per_atom_in_ranges_from_the_fermi_level": {"−1.5 to 0 eV": 1.17, "−0.3 to 0 eV": 1.07, "0 to 0.3 eV": 1.16, "0 to 1.5 eV": 0.91}, "shares_at_the_fermi_level_percent": {"Ti 3d": 89, "Ga 4p": 3, "Sb 5p": 1, "the rest": 7}, "states_at_the_fermi_level_per_eV_per_atom_of_its_element": {"Ti 3d": 1.15, "Ga 4s": 0.012, "Ga 4p": 0.21, "Sb 5s": 0.015, "Sb 5p": 0.1}}, "structure": {"cell": {"a": 5.147}, "sites": [["Ti", "6f", 0.2444, 0, 0.5], ["Ga", "1a", 0, 0, 0], ["Sb", "1b", 0.5, 0.5, 0.5]], "relaxed_in": "r²SCAN", "starting_structure": "a calculated one from the Open Quantum Materials Database"}, "ground_state": {"method": "r²SCAN", "program": "our DFT code", "energy_above_hull_meV_per_atom": 18, "magnetic_order": "antiferromagnetic"}, "notes_on_the_results": {"notes": ["Within 1.5 eV of the Fermi level the density of states, per eV and atom and averaged over about 0.1 eV, is highest (1.59) at −1.35 eV. It stays above half of that from −1.63 to +0.78 eV, which reaches beyond those 1.5 eV. Within 1.5 eV of the Fermi level it is lowest (0.41) at +0.95 eV.", "The remaining notes are on the crystal's structure and ground state.", "In its magnetic order, a distortion strains the crystal by up to 0.4%, which is averaged out in the structure that is given."]}, "run_times": {"this_property": ["Our DFT code, r²SCAN single point with density of states (16 atoms, 175 k-points, 1,053-point k-mesh for the density of states, spin-polarised): 56 s on 16 vCPUs (AMD EPYC)."]}}